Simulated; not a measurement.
{"formula": "Ba2CuSi2O7", "space_group": "P-42_1m", "property": "dielectric response", "method": {"name": "r²SCAN finite displacements for the vibrations and the Born charges, by forces and Berry phases, and HSE06 perturbation theory for the electronic permittivity, at 0 K, in its magnetic order", "program": "dft", "known_error": "In our tests of this method on magnetic insulators in which HSE06 gave a value, most of them with a U, the electronic permittivity was typically 5% from the measured one (12 crystals, whose mean errors reached 10%), and the static one typically 7% (15, many measured at room temperature, whose mean errors reached 21%)."}, "notes": ["Perturbation theory here doesn't take r²SCAN with spin, so the electronic permittivity is HSE06's, on the same structure.", "The indices and the reflectance, at normal incidence, hold well below the gap and above the vibrations, and the polarisability is by Clausius and Mossotti's relation. A single permittivity is a mean over directions, and the single index and the reflectance follow from the mean electronic permittivity. The principal indices are listed lowest first, and the birefringence is their spread.", "Tensors have x along a and y in the plane of a and b, and a Born tensor is that of the atom at its site's listed position, with a row for each direction of the field. An element's sites are numbered in the structure's order.", "The listed frequencies are harmonic, at Γ and transverse, with each degenerate set given once. Stability away from Γ wasn't calculated.", "The static permittivity is for a cell that keeps its shape, so it leaves out any part from a piezoelectric strain.", "The remaining notes are on the crystal's structure and ground state.", "r²SCAN can choose the wrong magnetic order, or give one to a crystal that really has none."], "caution": "The crystal's structure or ground state is in some doubt; see the notes after the results.", "values": {"static_permittivity": 8.63, "electronic_permittivity": 2.93, "ionic_permittivity": 5.69, "refractive_index": 1.71, "principal_refractive_indices": [1.685, 1.727, 1.727], "birefringence": 0.042, "reflectance_below_the_gap": 0.069, "electronic_polarisability_Å3_per_formula_unit": 17.1, "static_permittivity_tensor": [[8.75, 0, 0], [0, 8.75, 0], [0, 0, 8.38]], "electronic_permittivity_tensor": [[2.98, 0, 0], [0, 2.98, 0], [0, 0, 2.84]], "born_charges_e": [{"site": "Ba", "mean": 2.67, "tensor": [[2.59, 0.29, 0.03], [0.29, 2.59, 0.03], [-0.08, -0.08, 2.81]]}, {"site": "Cu", "mean": 2.04, "tensor": [[2.5, 0.15, 0], [-0.15, 2.5, 0], [0, 0, 1.13]]}, {"site": "Si", "mean": 3.19, "tensor": [[3.32, -0.14, -0.14], [-0.14, 3.32, -0.14], [0.02, 0.02, 2.94]]}, {"site": "O1", "mean": -2.09, "tensor": [[-2.31, 0.82, 0], [0.82, -2.31, 0], [0, 0, -1.67]]}, {"site": "O2", "mean": -1.93, "tensor": [[-1.74, -0.13, -0.01], [-0.13, -1.74, -0.01], [-0.01, -0.01, -2.3]]}, {"site": "O3", "mean": -1.95, "tensor": [[-1.67, -0.57, 0.14], [-0.46, -2.6, -0.03], [0.08, 0.01, -1.6]]}], "infrared_active_frequencies_cm-1": [73, 96, 110, 117, 135, 153, 167, 179, 189, 203, 242, 272, 306, 318, 338, 385, 440, 456, 511, 529, 556, 645, 823, 886, 899, 945, 976, 977], "permittivity_that_each_adds": [0.01, 0.96, 0.29, 0.08, 0.09, 0.52, 1.0, 0.17, 0.41, 0.13, 0.38, 0.0, 0.31, 0.0, 0.0, 0.35, 0.03, 0.32, 0.0, 0.0, 0.06, 0.01, 0.12, 0.26, 0.01, 0.05, 0.12, 0.0], "other_optical_frequencies_cm-1": [58, 92, 100, 103, 109, 132, 157, 178, 219, 240, 257, 267, 338, 412, 442, 446, 450, 559, 631, 896, 904, 975, 994], "highest_polar_longitudinal_frequency_cm-1": 1046}, "structure": {"cell": {"a": 8.331, "c": 5.28}, "sites": [["Ba", "4e", 0.1671, 0.6671, 0.4918], ["Cu", "2a", 0, 0, 0], ["Si", "4e", 0.3658, 0.8658, 0.0235], ["O", "2c", 0, 0.5, 0.8716], ["O", "4e", 0.3662, 0.8662, 0.72], ["O", "8f", 0.0788, 0.1974, 0.846]], "relaxed_in": "r²SCAN", "starting_structure": "a measured one from the Crystallography Open Database"}, "ground_state": {"method": "r²SCAN", "program": "dft", "energy_above_hull_meV_per_atom": 25, "magnetic_order": "antiferromagnetic"}, "notes_on_the_results": {"notes": ["Of the 5.69 that the ions add to the mean permittivity, 1.00 comes from the vibration at 167 cm⁻¹ (kinetic energy 40% Ba, 35% O and 15% Si), 0.96 from that at 96 cm⁻¹ (70% Ba and 14% O) and 0.52 from that at 153 cm⁻¹ (81% Ba and 14% O). The polar vibrations' mean frequency, weighted by what each adds and taken over inverse squares, is 157 cm⁻¹.", "The lowest optical vibration's kinetic energy is 96% Ba, and the highest one's 55% O and 45% Si.", "For comparison, the crystal was relaxed again and calculated wholly in PBEsol, with a U of 7 eV on Cu. Its volume there is 1.3% smaller. That gives a mean electronic permittivity of 3.38 and a static one of 9.33, with the lowest vibration at 58 cm⁻¹. That relaxation, and any run in PBEsol with phonons or Berry phases, count in this record's times, but not in its values.", "The remaining notes are on the crystal's structure and ground state.", "Without a U, the gap in r²SCAN of a compound with moments on an open d shell can be several times too narrow."]}, "run_times": {"this_property": ["r²SCAN finite-difference Γ-point phonons with their ground state (24 atoms, 54 k-points, spin-polarised): 28 min on 16 vCPUs (AMD EPYC).", "r²SCAN single point with Berry-phase polarisation, 24 runs (24 atoms, 96 k-points, spin-polarised): 1.7 to 4.9 min each on 16 vCPUs, summing to 62 min.", "HSE06 single point (24 atoms, 16 k-points, spin-polarised): 63 s on 16 vCPUs (AMD EPYC).", "HSE06 DFPT permittivity and Born charges with their ground state (24 atoms, 16 k-points, spin-polarised): 10 min on 32 vCPUs (AMD EPYC).", "PBEsol+U single point, 4 runs (24 atoms, spin-polarised): from 11 s (16 k-points, light settings) to 24 s (24 k-points) on 4 vCPUs (AMD EPYC), summing to 64 s.", "PBEsol+U single point (24 atoms, 175 k-points, spin-polarised): 25 s on 16 vCPUs (AMD EPYC).", "PBEsol+U search for the lowest filling of the orbitals, 2 runs (24 atoms, 8 k-points, spin-polarised, light settings): 12 to 16 s each on 4 vCPUs (AMD EPYC).", "PBEsol+U relaxation (24 atoms, 24 k-points, spin-polarised, 6 steps): 19 s on 16 vCPUs (AMD EPYC).", "PBEsol+U single point with band energies, 2 runs (24 atoms, 175 k-points, spin-polarised): 29 s (bands at 43 k-points) and 90 s (bands at 40 k-points) on 16 vCPUs (AMD EPYC).", "PBEsol+U DFPT Γ-point phonons, permittivity and Born charges with their ground state (24 atoms, 54 k-points, 96-point k-mesh for the field's response in a reduced basis, spin-polarised): 36 min on 16 vCPUs (AMD EPYC).", "Together these used 40 vCPU-hours."]}}